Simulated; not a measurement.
{"material": "amorphous Hf₁O₁.₂₂N₀.₅₂ on monolayer WSe₂", "family": "amorphous insulators on monolayer channels", "design": {"channel": "WSe2", "host": "Hf", "guest": null, "share": 0.1, "nitrogen": 0.3}, "what": "one periodic stack of amorphous Hf₁O₁.₂₂N₀.₅₂ and monolayer WSe₂, with two interfaces", "formula": "Hf44W12H8N24O56Se24", "method": "A stack is periodic, with one perfect trigonal prismatic sheet of 12 formula units between the two faces of a film of the insulator. The film was melted and quenched alone by the learned potential PET-MAD, with every mass set to 25 u, and four hydrogens on each face, which extra anions balance (two H₂O in an oxide). Restraints kept it within 21 Å, the anions apart, and each hydrogen on an anion near its face. That potential, with D3's dispersion, laid the sheet on the film and set the stack's height. Then r²SCAN+rVV10 relaxed its atoms for up to about eight steps at Γ, and r²SCAN at one other k-point lined up the sheet and the film's middle by the potentials at their atoms. The insulator's edges are medians over 6 cells of the glass alone, which PET-MAD quenched and r²SCAN relaxed. They are from PBE0 with 1/ε∞ of exact exchange, in one snapshot of PET-MAD's zero-point and 300 K vibrations. The sheet is cut from the 2H crystal, as r²SCAN+rVV10 relaxes that. Its edges are the free sheet's in HSE06, each moved as spin–orbit coupling moves r²SCAN's. The code is our DFT code, but for the crystal, the spin–orbit shifts and the glass's ε∞, which are VASP's.", "check_against_measurements": {"summary": "This method failed its check, against 20 barriers for holes by photoemission on MoS₂ and WS₂ of one or more layers. A change of insulator was 1.31 eV off (root mean square), where 0.5 was allowed and predicting no change gives 1.28. The values were 1.0 eV off, and the worst, one each of TiO₂ and ZnO, 2.5 eV. Three changes of channel on silica were 0.95 eV off, against 0.57. Six conduction edges by internal photoemission were from 0.4 eV too low to 1.4 eV too high. These figures are from before hydrogen was tethered to the anions in the melt. The channel's gap, which the barrier for electrons subtracts, is unchecked, as are the density, the permittivity and the bonds.", "properties": {}}, "caveats": ["The barriers rest on the dipoles of the film's faces, which the potential and the assumed amount of hydrogen set, and the standard errors leave that out. The potential feels no long-range field, and nothing keeps a film unpolarised. So a stack's barriers are for the film's middle, between faces whose own can differ by 2 eV. An insulator that is grown on a sheet may meet it quite differently, and its screening of the sheet's gap isn't included.", "A stack has a gap if r²SCAN gives it over 0.3 eV at its one k-point. The others are averaged in, and the mean is unsound if they are the majority.", "By our own rule, a cell is partly crystallised if its cations' strongest Bragg peak is over half a perfect crystal's. Glassy ones have 0.15 to 0.4 of it, and some lie between.", "The hybrid's gaps of these glasses can miss those of real films by about 2 eV either way. Silica's is 9.9 eV against a measured 8.9 (Afanas'ev and Stesmans, 2000).", "The quick quench leaves defects in some films, such as molecules of water, or silicon with under four anions."], "this_stack": {"electron_barrier_ev": 1.055, "hole_barrier_ev": 1.489, "r2scan_gap_at_one_k_point_ev": 2.282}, "mean_of_all_stacks": {"electron_barrier_ev": 1.164, "hole_barrier_ev": 1.382, "percent_with_a_gap": 100.0}, "partly_crystallised": false, "strongest_bragg_peak_of_the_cations": 0.458, "closest_pair_across_without_hydrogen": {"atoms": "Se–O", "angstrom": 3.07}, "hydrogens_on_no_anion": 0, "oxygens_with_two_or_more_hydrogens": 0, "quench_ps": 13.8, "structure_from_learned_potential": {"lattice_angstrom": [[11.424, 0.0, 0.0], [-5.712, 9.894, 0.0], [0.0, 0.0, 23.9]], "sites_fractional": [["W", 0.1433, 0.6443, 0.056], ["Se", 0.8121, 0.312, 0.9876], ["Se", 0.8117, 0.3115, 0.1269], ["W", 0.3115, 0.9794, 0.0567], ["Se", 0.9773, 0.6443, 0.9868], ["Se", 0.9793, 0.6454, 0.1269], ["W", 0.1435, 0.1431, 0.0581], ["Se", 0.8126, 0.8115, 0.9874], ["Se", 0.8146, 0.812, 0.1258], ["W", 0.3122, 0.4798, 0.0577], ["Se", 0.9789, 0.1449, 0.9878], ["Se", 0.9768, 0.1444, 0.1268], ["W", 0.4784, 0.811, 0.0562], ["Se", 0.1453, 0.4773, 0.9874], ["Se", 0.1448, 0.4798, 0.1261], ["W", 0.4798, 0.3117, 0.0583], ["Se", 0.1454, 0.9795, 0.9872], ["Se", 0.1457, 0.9779, 0.1274], ["W", 0.6461, 0.6451, 0.0574], ["Se", 0.3107, 0.3106, 0.9902], ["Se", 0.3114, 0.3122, 0.1273], ["W", 0.8122, 0.9782, 0.0569], ["Se", 0.4791, 0.6441, 0.9874], ["Se", 0.4793, 0.6462, 0.1267], ["W", 0.645, 0.1454, 0.0572], ["Se", 0.3118, 0.8122, 0.9869], ["Se", 0.3098, 0.8104, 0.1241], ["W", 0.8126, 0.4787, 0.0576], ["Se", 0.479, 0.1464, 0.9877], ["Se", 0.4783, 0.144, 0.1272], ["W", 0.9805, 0.8119, 0.0568], ["Se", 0.6459, 0.4781, 0.9886], ["Se", 0.6461, 0.4791, 0.1275], ["W", 0.978, 0.3115, 0.0572], ["Se", 0.6456, 0.9788, 0.9871], ["Se", 0.6438, 0.977, 0.1258], ["O", 0.4705, 0.4211, 0.8769], ["O", 0.7056, 0.9702, 0.7038], ["O", 0.1831, 0.3579, 0.7323], ["O", 0.7366, 0.9088, 0.3377], ["N", 0.405, 0.8583, 0.2483], ["O", 0.8812, 0.8975, 0.4676], ["O", 0.1752, 0.9818, 0.7265], ["Hf", 0.8544, 0.5043, 0.5667], ["Hf", 0.0151, 0.3121, 0.7802], ["O", 0.0485, 0.1376, 0.7894], ["Hf", 0.577, 0.5051, 0.5022], ["O", 0.1432, 0.676, 0.3248], ["O", 0.8177, 0.5756, 0.4913], ["O", 0.5822, 0.8403, 0.4416], ["Hf", 0.6836, 0.135, 0.5434], ["O", 0.8977, 0.1049, 0.5515], ["Hf", 0.7349, 0.1904, 0.7043], ["Hf", 0.8797, 0.0661, 0.6374], ["N", 0.6059, 0.6803, 0.5446], ["O", 0.3218, 0.9273, 0.533], ["N", 0.81, 0.3336, 0.5252], ["Hf", 0.7318, 0.6842, 0.617], ["N", 0.1906, 0.3994, 0.3669], ["O", 0.0125, 0.8221, 0.2665], ["Hf", 0.1424, 0.9944, 0.311], ["O", 0.3428, 0.6534, 0.7393], ["O", 0.0592, 0.8173, 0.4722], ["O", 0.5256, 0.1544, 0.5766], ["O", 0.3514, 0.9082, 0.4135], ["Hf", 0.9707, 0.2269, 0.4769], ["Hf", 0.8484, 0.0065, 0.7638], ["Hf", 0.4007, 0.9603, 0.616], ["O", 0.7611, 0.0769, 0.4752], ["Hf", 0.1036, 0.8224, 0.5539], ["Hf", 0.9383, 0.631, 0.3033], ["Hf", 0.6393, 0.4831, 0.3613], ["N", 0.3444, 0.8675, 0.785], ["O", 0.6941, 0.8296, 0.2336], ["O", 0.4593, 0.8498, 0.6586], ["Hf", 0.4858, 0.6418, 0.3987], ["O", 0.4901, 0.1787, 0.8239], ["Hf", 0.1073, 0.0114, 0.4505], ["Hf", 0.0938, 0.5033, 0.3746], ["O", 0.0688, 0.6253, 0.5575], ["O", 0.1466, 0.3517, 0.5413], ["O", 0.9433, 0.9554, 0.7048], ["Hf", 0.227, 0.247, 0.5752], ["Hf", 0.1306, 0.624, 0.6388], ["N", 0.8945, 0.5543, 0.3854], ["Hf", 0.1979, 0.6696, 0.7763], ["N", 0.0298, 0.4253, 0.4534], ["O", 0.1255, 0.1977, 0.4571], ["Hf", 0.6114, 0.9255, 0.2736], ["O", 0.207, 0.1885, 0.3327], ["N", 0.8143, 0.6727, 0.6993], ["O", 0.9886, 0.0374, 0.2841], ["Hf", 0.4215, 0.8535, 0.4802], ["Hf", 0.8325, 0.8449, 0.2848], ["O", 0.3382, 0.2162, 0.7626], ["O", 0.7462, 0.1478, 0.6237], ["O", 0.4587, 0.7351, 0.3306], ["O", 0.1845, 0.0529, 0.5359], ["N", 0.5595, 0.9166, 0.5523], ["N", 0.9161, 0.185, 0.7114], ["O", 0.6878, 0.494, 0.78], ["Hf", 0.4854, 0.7293, 0.5969], ["O", 0.096, 0.3035, 0.2401], ["Hf", 0.0495, 0.233, 0.317], ["O", 0.8568, 0.3539, 0.7587], ["Hf", 0.3921, 0.1332, 0.5056], ["N", 0.1983, 0.8298, 0.6326], ["Hf", 0.3529, 0.4918, 0.6915], ["O", 0.669, 0.3309, 0.6838], ["Hf", 0.8675, 0.7183, 0.4254], ["O", 0.1088, 0.4952, 0.8167], ["O", 0.4608, 0.4675, 0.353], ["Hf", 0.4836, 0.1207, 0.3834], ["O", 0.8202, 0.4594, 0.2659], ["Hf", 0.8347, 0.5019, 0.7191], ["O", 0.6092, 0.3695, 0.437], ["N", 0.7842, 0.6686, 0.3274], ["Hf", 0.3749, 0.0493, 0.7546], ["O", 0.5806, 0.2879, 0.3287], ["O", 0.3186, 0.9993, 0.3207], ["O", 0.7365, 0.2344, 0.3921], ["Hf", 0.7339, 0.8922, 0.5179], ["N", 0.7435, 0.1285, 0.2545], ["Hf", 0.6498, 0.6496, 0.7429], ["O", 0.3006, 0.6617, 0.4229], ["Hf", 0.7563, 0.2817, 0.3043], ["N", 0.939, 0.7685, 0.6], ["O", 0.0304, 0.9017, 0.377], ["N", 0.5581, 0.6544, 0.6686], ["N", 0.6691, 0.4867, 0.5894], ["Hf", 0.5146, 0.308, 0.6242], ["Hf", 0.5071, 0.8557, 0.7414], ["Hf", 0.8094, 0.4011, 0.4443], ["O", 0.9579, 0.3606, 0.323], ["O", 0.282, 0.5771, 0.6327], ["O", 0.9252, 0.4819, 0.643], ["Hf", 0.7179, 0.0303, 0.3932], ["N", 0.6564, 0.6281, 0.4265], ["O", 0.4172, 0.0998, 0.6708], ["O", 0.3401, 0.6843, 0.5333], ["O", 0.4633, 0.4947, 0.7612], ["Hf", 0.2348, 0.5146, 0.4886], ["N", 0.6609, 0.8157, 0.7891], ["O", 0.087, 0.1356, 0.6348], ["O", 0.5366, 0.0935, 0.47], ["N", 0.347, 0.3278, 0.6489], ["Hf", 0.4969, 0.3628, 0.8056], ["Hf", 0.1576, 0.1577, 0.7189], ["Hf", 0.2973, 0.3195, 0.3998], ["O", 0.9236, 0.1504, 0.3914], ["O", 0.8506, 0.1438, 0.8275], ["O", 0.7622, 0.8799, 0.6039], ["N", 0.5617, 0.013, 0.3423], ["Hf", 0.0235, 0.818, 0.6839], ["N", 0.3159, 0.1343, 0.4276], ["N", 0.3872, 0.4829, 0.4613], ["N", 0.4216, 0.3072, 0.5419], ["Hf", 0.3423, 0.823, 0.3388], ["N", 0.0554, 0.6582, 0.7206], ["O", 0.5695, 0.0646, 0.7476], ["H", 0.8124, 0.1521, 0.223], ["H", 0.1124, 0.3904, 0.2281], ["H", 0.3878, 0.9275, 0.2292], ["H", 0.3589, 0.7721, 0.2252], ["H", 0.4042, 0.3858, 0.9065], ["H", 0.554, 0.1572, 0.8398], ["H", 0.7753, 0.1522, 0.8401], ["H", 0.6408, 0.7872, 0.8302]]}, "structure_after_r2scan": {"lattice_angstrom": [[11.424, 0.0, 0.0], [-5.712, 9.894, 0.0], [0.0, 0.0, 23.9]], "sites_fractional": [["W", 0.1229, 0.6102, 0.0516], ["Se", 0.7911, 0.2776, 0.9832], ["Se", 0.7911, 0.2778, 0.1228], ["W", 0.291, 0.945, 0.0525], ["Se", 0.9562, 0.6101, 0.9822], ["Se", 0.9584, 0.611, 0.1228], ["W", 0.1225, 0.1099, 0.0538], ["Se", 0.7905, 0.7772, 0.9832], ["Se", 0.7926, 0.7771, 0.1225], ["W", 0.2911, 0.4448, 0.0533], ["Se", 0.9573, 0.1102, 0.9832], ["Se", 0.9565, 0.1104, 0.124], ["W", 0.4575, 0.7774, 0.0528], ["Se", 0.1241, 0.4428, 0.9827], ["Se", 0.124, 0.4457, 0.122], ["W", 0.4581, 0.2777, 0.0535], ["Se", 0.1241, 0.945, 0.983], ["Se", 0.1244, 0.9435, 0.1231], ["W", 0.624, 0.6103, 0.0533], ["Se", 0.2891, 0.2754, 0.9846], ["Se", 0.2905, 0.2777, 0.1235], ["W", 0.7913, 0.9444, 0.0533], ["Se", 0.4579, 0.6112, 0.9833], ["Se", 0.4578, 0.6114, 0.1233], ["W", 0.624, 0.1109, 0.053], ["Se", 0.2911, 0.778, 0.9824], ["Se", 0.2886, 0.7761, 0.1212], ["W", 0.7912, 0.4446, 0.0532], ["Se", 0.4582, 0.112, 0.983], ["Se", 0.4574, 0.1105, 0.1232], ["W", 0.9583, 0.7771, 0.0526], ["Se", 0.6249, 0.4439, 0.9836], ["Se", 0.6247, 0.4443, 0.1236], ["W", 0.9575, 0.2765, 0.0531], ["Se", 0.6247, 0.9444, 0.9831], ["Se", 0.6237, 0.9442, 0.1227], ["O", 0.4635, 0.4326, 0.8785], ["O", 0.7118, 0.9868, 0.7074], ["O", 0.1891, 0.371, 0.7329], ["O", 0.7408, 0.9116, 0.3398], ["N", 0.4099, 0.8666, 0.2494], ["O", 0.8873, 0.9083, 0.4676], ["O", 0.1811, 0.9959, 0.7275], ["Hf", 0.8617, 0.5098, 0.5675], ["Hf", 0.0209, 0.3218, 0.7812], ["O", 0.0553, 0.151, 0.7904], ["Hf", 0.5858, 0.5152, 0.504], ["O", 0.1484, 0.6823, 0.325], ["O", 0.8255, 0.5818, 0.4921], ["O", 0.5894, 0.8497, 0.4436], ["Hf", 0.6878, 0.1452, 0.5442], ["O", 0.9074, 0.1089, 0.5523], ["Hf", 0.7417, 0.1991, 0.7048], ["Hf", 0.8855, 0.0737, 0.638], ["N", 0.6145, 0.6906, 0.5455], ["O", 0.3282, 0.9367, 0.5347], ["N", 0.8193, 0.342, 0.5256], ["Hf", 0.7409, 0.6948, 0.619], ["N", 0.1954, 0.4036, 0.3679], ["O", 0.0183, 0.8296, 0.2673], ["Hf", 0.1491, 0.0022, 0.3122], ["O", 0.3472, 0.6658, 0.7405], ["O", 0.0632, 0.8261, 0.4747], ["O", 0.5314, 0.1649, 0.5776], ["O", 0.3577, 0.9164, 0.4148], ["Hf", 0.9769, 0.2356, 0.4777], ["Hf", 0.8561, 0.0171, 0.7652], ["Hf", 0.4074, 0.9708, 0.6181], ["O", 0.7681, 0.0873, 0.4768], ["Hf", 0.1117, 0.8344, 0.556], ["Hf", 0.9466, 0.6392, 0.3032], ["Hf", 0.6447, 0.4893, 0.3614], ["N", 0.3497, 0.8796, 0.786], ["O", 0.7021, 0.8388, 0.2341], ["O", 0.4689, 0.8626, 0.6602], ["Hf", 0.4955, 0.651, 0.4005], ["O", 0.4903, 0.1894, 0.8268], ["Hf", 0.1103, 0.0187, 0.4519], ["Hf", 0.1033, 0.5114, 0.3754], ["O", 0.074, 0.6367, 0.5595], ["O", 0.1524, 0.3645, 0.5432], ["O", 0.9465, 0.9646, 0.7059], ["Hf", 0.2302, 0.2557, 0.5752], ["Hf", 0.137, 0.6332, 0.6411], ["N", 0.9017, 0.5619, 0.3857], ["Hf", 0.2038, 0.6802, 0.779], ["N", 0.0342, 0.4332, 0.4539], ["O", 0.1348, 0.2084, 0.4607], ["Hf", 0.6148, 0.9289, 0.2755], ["O", 0.2118, 0.195, 0.3347], ["N", 0.8218, 0.682, 0.7012], ["O", 0.9942, 0.0437, 0.2862], ["Hf", 0.4285, 0.8643, 0.482], ["Hf", 0.838, 0.8516, 0.2861], ["O", 0.346, 0.2313, 0.7625], ["O", 0.754, 0.1572, 0.624], ["O", 0.464, 0.7424, 0.3317], ["O", 0.1923, 0.0618, 0.537], ["N", 0.5677, 0.9283, 0.553], ["N", 0.9255, 0.1966, 0.711], ["O", 0.6894, 0.4995, 0.781], ["Hf", 0.4964, 0.742, 0.5983], ["O", 0.0958, 0.3034, 0.2394], ["Hf", 0.0538, 0.2384, 0.3179], ["O", 0.863, 0.3625, 0.7596], ["Hf", 0.3982, 0.1431, 0.5062], ["N", 0.2056, 0.8389, 0.635], ["Hf", 0.3597, 0.5026, 0.6925], ["O", 0.6768, 0.341, 0.6833], ["Hf", 0.8752, 0.7254, 0.4261], ["O", 0.1162, 0.5045, 0.8189], ["O", 0.4677, 0.4769, 0.3549], ["Hf", 0.4908, 0.1289, 0.3837], ["O", 0.8295, 0.4676, 0.2656], ["Hf", 0.8398, 0.5095, 0.7206], ["O", 0.6142, 0.3751, 0.4373], ["N", 0.7922, 0.6753, 0.3284], ["Hf", 0.3806, 0.0623, 0.7563], ["O", 0.5891, 0.2964, 0.3288], ["O", 0.3249, 0.0064, 0.322], ["O", 0.7441, 0.2424, 0.3925], ["Hf", 0.7428, 0.9037, 0.5192], ["N", 0.7522, 0.1334, 0.2577], ["Hf", 0.6559, 0.659, 0.7446], ["O", 0.3024, 0.6682, 0.4229], ["Hf", 0.7655, 0.2904, 0.3048], ["N", 0.9487, 0.789, 0.6031], ["O", 0.0391, 0.909, 0.3786], ["N", 0.5662, 0.6647, 0.6708], ["N", 0.6774, 0.4982, 0.5897], ["Hf", 0.5206, 0.3189, 0.6245], ["Hf", 0.5133, 0.8685, 0.7433], ["Hf", 0.8183, 0.4103, 0.4443], ["O", 0.9658, 0.3678, 0.3238], ["O", 0.291, 0.5893, 0.6337], ["O", 0.9316, 0.4905, 0.6442], ["Hf", 0.7241, 0.0365, 0.3947], ["N", 0.6651, 0.6361, 0.4273], ["O", 0.4212, 0.1106, 0.6714], ["O", 0.3495, 0.6953, 0.5343], ["O", 0.4673, 0.5068, 0.7631], ["Hf", 0.2406, 0.5262, 0.4901], ["N", 0.6664, 0.8263, 0.7902], ["O", 0.0933, 0.1445, 0.6355], ["O", 0.542, 0.1015, 0.4707], ["N", 0.3503, 0.3366, 0.6496], ["Hf", 0.4985, 0.3744, 0.8075], ["Hf", 0.1649, 0.1724, 0.7187], ["Hf", 0.3046, 0.3275, 0.4017], ["O", 0.9311, 0.1564, 0.3932], ["O", 0.8535, 0.1539, 0.8277], ["O", 0.7586, 0.8869, 0.6067], ["N", 0.5675, 0.0186, 0.3443], ["Hf", 0.0306, 0.8296, 0.6857], ["N", 0.3212, 0.1418, 0.4285], ["N", 0.3939, 0.4948, 0.4625], ["N", 0.4271, 0.3173, 0.5431], ["Hf", 0.3464, 0.8292, 0.3409], ["N", 0.0614, 0.6651, 0.7219], ["O", 0.5716, 0.076, 0.7476], ["H", 0.8224, 0.1561, 0.2268], ["H", 0.1103, 0.3902, 0.228], ["H", 0.39, 0.9347, 0.2308], ["H", 0.3614, 0.7791, 0.2273], ["H", 0.3797, 0.4241, 0.8915], ["H", 0.5461, 0.1662, 0.8487], ["H", 0.7776, 0.1633, 0.8387], ["H", 0.6461, 0.7998, 0.8316]]}, "definitions": "The barrier for holes is the channel's valence edge less the insulator's, and that for electrons is the insulator's conduction edge less the channel's. By our own rule, the glass's valence edge passes over one filled level for every 20 anions, which in oxides usually puts it 0.2 to 0.7 eV under the highest, and with nitrogen can put it further. Its conduction edge passes over up to as many empty levels that are spread over fewer than ten atoms.", "run_times": ["r²SCAN and HSE06 on the channel in our DFT code, 2 runs (3 to 12 atoms): 24 to 45 s each on 16 vCPUs (AMD EPYC, Intel Xeon).", "melt, quench and vibrations of the glass with PET-MAD, 6 runs (104 atoms): 945 to 2,884 s each on 4 vCPUs (AMD EPYC, Intel Xeon).", "r²SCAN relaxation of the glass in our DFT code, 6 runs (104 atoms): 218 to 362 s each on 16 vCPUs (AMD EPYC, Intel Xeon).", "levels of the glass in our DFT code, once with HSE06 and twice with dielectric-dependent PBE0, 6 runs (104 atoms): 527 to 971 s each on 16 vCPUs (AMD EPYC, Intel Xeon).", "melt and quench of the film with PET-MAD, 16 runs (132 atoms): 1,892 to 2,523 s each on 4 vCPUs (AMD EPYC).", "relaxation of the sheet on the film with PET-MAD and D3, 16 runs (168 atoms): 308 to 618 s each on 4 vCPUs (AMD EPYC, Intel Xeon).", "r²SCAN+rVV10 relaxation of the stack in our DFT code, 16 runs (168 atoms): 92 to 351 s each on 16 vCPUs (AMD EPYC, Intel Xeon)."]}